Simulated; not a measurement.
{"series": "The ions of AlMeₙ(dmae), in the gas", "what_changes": "the number of Me ligands, n", "about": "These values are gathered from the members' own records, and the series may have further members that aren't given here. A pair of members is compared in the methods that have both. The methods disagree on it if two put it in opposite orders, each by more than any stated margin, and it's otherwise too close to tell if one is within that margin. Signs are counted likewise. A percentage is null where the mean size is within the margin. Agreement between methods doesn't show that they're right.", "quantities": [{"quantity": "the vertical ionisation energy, in eV", "methods_and_checks": ["Single points in PySCF, in a triple-zeta basis with diffuse functions (quadruple zeta for CCSD(T)), on ωB97X-D3(BJ) structures, with a shared spin–orbit shift and, unless the value is vertical, zero-point energy. A member may never have been made. The check that follows covers only the members that are marked as within it. On 58 measured vertical ionisation energies of main-group molecules (all closed-shell, and mostly halides, hydrides and organics), ωB97M-V is off by a mean of 0.14 eV (1.3%), which passes the limit of 3% that was set beforehand, as do its trends."], "members": [{"member": "Al(dmae)", "ωB97M-V": 7.25, "PBE0-D3(BJ)": 7.05, "r²SCAN-D4": 6.93, "B2GP-PLYP-D3(BJ)": 7.07, "CCSD(T)": 7.21}, {"member": "AlMe(dmae)", "ωB97M-V": 5.84, "PBE0-D3(BJ)": 6.06, "r²SCAN-D4": 6.1, "B2GP-PLYP-D3(BJ)": 5.96, "CCSD(T)": 6.01}, {"member": "AlMe2(dmae)", "ωB97M-V": 8.65, "PBE0-D3(BJ)": 8.26, "r²SCAN-D4": 8.02, "B2GP-PLYP-D3(BJ)": 8.56, "CCSD(T)": 8.82}], "agreement": {"margin": 0.05, "all methods": {"on_each_member's_sign": {"agree": 3, "disagree": 0}, "on_each_pair's_order": {"agree": 3, "disagree": 0}}, "PBE0-D3(BJ) against ωB97M-V": {"on_each_member's_sign": {"agree": 3, "disagree": 0}, "on_each_pair's_order": {"agree": 3, "disagree": 0}, "mean_difference": -0.123, "mean_absolute_difference_as_percent_of_the_mean_size": 3.7, "mean_absolute_difference_in_changes_between_members_as_percent_of_their_mean_size": 21.7}, "r²SCAN-D4 against ωB97M-V": {"on_each_member's_sign": {"agree": 3, "disagree": 0}, "on_each_pair's_order": {"agree": 3, "disagree": 0}, "mean_difference": -0.23, "mean_absolute_difference_as_percent_of_the_mean_size": 5.6, "mean_absolute_difference_in_changes_between_members_as_percent_of_their_mean_size": 31.7}, "B2GP-PLYP-D3(BJ) against ωB97M-V": {"on_each_member's_sign": {"agree": 3, "disagree": 0}, "on_each_pair's_order": {"agree": 3, "disagree": 0}, "mean_difference": -0.05, "mean_absolute_difference_as_percent_of_the_mean_size": 1.8, "mean_absolute_difference_in_changes_between_members_as_percent_of_their_mean_size": 10.7}, "CCSD(T) against ωB97M-V": {"on_each_member's_sign": {"agree": 3, "disagree": 0}, "on_each_pair's_order": {"agree": 3, "disagree": 0}, "mean_difference": 0.1, "mean_absolute_difference_as_percent_of_the_mean_size": 1.7, "mean_absolute_difference_in_changes_between_members_as_percent_of_their_mean_size": 7.5}}}, {"quantity": "the adiabatic ionisation energy, in eV", "methods_and_checks": ["Single points in PySCF, in a triple-zeta basis with diffuse functions (quadruple zeta for CCSD(T)), on ωB97X-D3(BJ) structures, with a shared spin–orbit shift and, unless the value is vertical, zero-point energy. A member may never have been made. Each ion has the lowest form that any start reached. Other isomers weren't searched for, and may lie lower. The check that follows covers only the members that are marked as within it. On 34 measured adiabatic ionisation energies of main-group molecules (mostly small hydrides, halides and alkyls, and none of Ga, In, Sn or Zn), ωB97M-V is off by a mean of 0.16 eV (1.6%), which passes the limit of 3% that was set beforehand, as do its trends."], "members": [{"member": "Al(dmae)", "ωB97M-V": 6.87, "PBE0-D3(BJ)": 6.68, "r²SCAN-D4": 6.54, "B2GP-PLYP-D3(BJ)": 6.68, "CCSD(T)": 6.8}, {"member": "AlMe(dmae)", "ωB97M-V": 4.72, "PBE0-D3(BJ)": 4.95, "r²SCAN-D4": 5.01, "B2GP-PLYP-D3(BJ)": 4.81, "CCSD(T)": 4.9}, {"member": "AlMe2(dmae)", "ωB97M-V": 8.02, "PBE0-D3(BJ)": 7.84, "r²SCAN-D4": 7.73, "B2GP-PLYP-D3(BJ)": 7.94, "CCSD(T)": 8.07}], "agreement": {"margin": 0.05, "all methods": {"on_each_member's_sign": {"agree": 3, "disagree": 0}, "on_each_pair's_order": {"agree": 3, "disagree": 0}}, "PBE0-D3(BJ) against ωB97M-V": {"on_each_member's_sign": {"agree": 3, "disagree": 0}, "on_each_pair's_order": {"agree": 3, "disagree": 0}, "mean_difference": -0.0467, "mean_absolute_difference_as_percent_of_the_mean_size": 3.1, "mean_absolute_difference_in_changes_between_members_as_percent_of_their_mean_size": 12.7}, "r²SCAN-D4 against ωB97M-V": {"on_each_member's_sign": {"agree": 3, "disagree": 0}, "on_each_pair's_order": {"agree": 3, "disagree": 0}, "mean_difference": -0.11, "mean_absolute_difference_as_percent_of_the_mean_size": 4.6, "mean_absolute_difference_in_changes_between_members_as_percent_of_their_mean_size": 18.8}, "B2GP-PLYP-D3(BJ) against ωB97M-V": {"on_each_member's_sign": {"agree": 3, "disagree": 0}, "on_each_pair's_order": {"agree": 3, "disagree": 0}, "mean_difference": -0.06, "mean_absolute_difference_as_percent_of_the_mean_size": 1.8, "mean_absolute_difference_in_changes_between_members_as_percent_of_their_mean_size": 8.5}, "CCSD(T) against ωB97M-V": {"on_each_member's_sign": {"agree": 3, "disagree": 0}, "on_each_pair's_order": {"agree": 3, "disagree": 0}, "mean_difference": 0.0533, "mean_absolute_difference_as_percent_of_the_mean_size": 1.5, "mean_absolute_difference_in_changes_between_members_as_percent_of_their_mean_size": 7.6}}}, {"quantity": "the peak of the total cross section for ionisation by electrons, in Å²", "methods_and_checks": ["The binary-encounter-Bethe (BEB) model, on PySCF's Hartree–Fock orbitals with its threshold moved to DFT's ionisation energy, or on G₀W₀'s levels from ωB97X-D3(BJ). Both have core potentials beyond Ne. On 13 measured peak cross sections of main-group molecules (etchants, CO2 and halides of Si, Ga, Ge and Sn), BEB on Hartree–Fock's levels is off by a mean of 1.54 Å² (20.6%), and it misses the limits that were set beforehand (20% in values, 50% in their differences, and 85% of those with the right sign). On those 13, BEB on G₀W₀'s levels is off by 22.7%, and misses the limits too. On 7 more (alcohols, oxides of nitrogen and C2H2), which are too few to judge, the two are off by 12.5% and 20.6%, or 16.1% and 19.5% with a rough value for SiMe4."], "members": [{"member": "Al(dmae)", "BEB on Hartree–Fock's levels": 16.8, "BEB on G₀W₀'s levels": 19.0}, {"member": "AlMe(dmae)", "BEB on Hartree–Fock's levels": 19.7, "BEB on G₀W₀'s levels": 22.1}, {"member": "AlMe2(dmae)", "BEB on Hartree–Fock's levels": 22.2, "BEB on G₀W₀'s levels": 25.0}], "agreement": {"BEB on G₀W₀'s levels against BEB on Hartree–Fock's levels": {"on_each_member's_sign": {"agree": 3, "disagree": 0}, "on_each_pair's_order": {"agree": 3, "disagree": 0}, "mean_difference": 2.47, "mean_absolute_difference_as_percent_of_the_mean_size": 12.6, "mean_absolute_difference_in_changes_between_members_as_percent_of_their_mean_size": 11.1}}}, {"quantity": "the mean static electronic polarisability, in Å³", "methods_and_checks": ["ωB97M-V without its VV10 term, in PySCF, with all electrons in x2c-TZVPPall and diffuse functions. The polarisability is the electronic part alone, from the dipole in small static fields. The check that follows covers only the members that are marked as within it. On 16 measured polarisabilities (of hydrides, halides, three metallocenes and OsO4), ωB97M-V is off by a mean of 0.31 Å³ (3.6%), which passes the limit of 6% that was set beforehand, as do its trends."], "members": [{"member": "Al(dmae)", "ωB97M-V": 15.6}, {"member": "AlMe(dmae)", "ωB97M-V": 17.2}, {"member": "AlMe2(dmae)", "ωB97M-V": 16.2}]}]}